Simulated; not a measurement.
{"material": "amorphous Ti₈₅La₁₀Zr₅ oxide", "nominal_atomic_percent": {"La": 3.39, "O": 66.1, "Ti": 28.81, "Zr": 1.69}, "how_its_cells_were_made": "The learned potential PET-MAD-S 1.6 cooled 6 melts of about 100 atoms (starting temperature 2900 to 3100 K) at 64 to 69 K/ps, with its pressure corrected to DFT's, to 45% of their starting temperature, and then to 300 K in a few ps. VASP, in r²SCAN+rVV10 without spin, then relaxed each glass's atoms and volume at 0 K. Springs kept the hot anions from pairing. So fast a quench leaves more disorder than a real glass has, and the composition may really crystallise or unmix.", "cell": "Number 3 of 6. One cell's values scatter about the glass's.", "atoms_in_the_cell": {"La": 2, "O": 65, "Ti": 29, "Zr": 2}, "structure": {"method": "A learned potential's quench, last relaxed in r²SCAN+rVV10 by our DFT code.", "cubic_cell_side_angstrom": 10.344, "positions_angstrom": {"La": [[8.34, 9.95, 5.9], [3.02, 2.73, 8.74]], "O": [[1.78, 3.73, 5.36], [4.44, 2.58, 4.6], [6.52, 1.92, 9.73], [1.22, 6.53, 9.91], [2.98, 8.08, 0.36], [6.69, 9.55, 7.86], [7.76, 0.13, 0.8], [4.85, 1.95, 7.31], [10.25, 5.81, 4.28], [1.67, 8.97, 2.55], [2.59, 5.18, 7.84], [4.0, 9.51, 6.79], [6.07, 0.47, 5.23], [9.19, 7.97, 1.86], [2.1, 7.93, 7.99], [4.05, 10.26, 4.04], [6.8, 6.74, 7.57], [6.38, 8.33, 5.49], [9.51, 3.5, 5.96], [3.53, 0.39, 1.29], [9.32, 1.15, 4.02], [1.89, 0.36, 8.53], [9.41, 8.14, 4.62], [4.87, 6.56, 1.13], [4.36, 2.75, 0.44], [7.63, 1.51, 7.47], [1.65, 1.52, 3.22], [5.68, 5.1, 4.35], [0.08, 3.5, 3.48], [6.92, 7.29, 2.94], [5.42, 4.36, 2.09], [0.46, 8.93, 10.09], [5.55, 9.25, 1.94], [2.15, 3.92, 2.24], [9.16, 6.13, 9.65], [4.67, 7.61, 8.88], [3.32, 5.79, 3.65], [6.78, 8.06, 0.12], [0.17, 8.85, 6.95], [6.63, 4.11, 6.56], [1.21, 6.33, 2.13], [8.72, 8.32, 8.67], [8.81, 2.6, 1.51], [7.52, 9.87, 3.33], [6.82, 5.36, 10.28], [8.57, 5.19, 2.39], [7.99, 5.83, 5.0], [2.01, 8.52, 5.25], [6.12, 1.75, 2.39], [10.13, 1.07, 6.57], [8.31, 3.58, 8.77], [2.37, 0.96, 5.9], [4.57, 6.71, 6.29], [3.25, 5.06, 10.21], [0.22, 4.07, 0.51], [9.36, 1.01, 9.15], [1.54, 2.04, 0.16], [1.84, 6.11, 5.52], [4.52, 7.82, 3.75], [5.18, 4.07, 8.84], [10.33, 6.28, 7.17], [7.56, 3.01, 3.93], [0.03, 0.66, 1.42], [5.31, 10.16, 9.86], [0.75, 3.28, 7.96]], "Ti": [[1.25, 7.96, 1.15], [0.55, 0.49, 9.99], [5.05, 4.7, 0.29], [1.67, 5.06, 0.89], [5.44, 8.41, 7.19], [0.0, 7.55, 8.67], [1.59, 4.92, 3.82], [6.42, 5.77, 5.99], [2.01, 9.75, 6.99], [6.35, 2.95, 7.97], [5.76, 9.33, 3.97], [4.4, 1.08, 5.68], [5.73, 3.32, 3.62], [7.35, 0.4, 9.22], [4.81, 8.55, 0.34], [2.71, 0.09, 2.82], [9.37, 2.45, 7.73], [7.55, 6.92, 9.23], [7.55, 8.85, 1.66], [5.18, 6.26, 2.88], [3.33, 7.14, 5.03], [0.42, 7.49, 5.62], [8.91, 4.27, 4.4], [2.97, 6.78, 8.99], [8.07, 1.39, 2.71], [5.19, 1.23, 0.84], [8.73, 6.82, 3.27], [0.55, 2.4, 1.75], [1.15, 4.79, 6.89]], "Zr": [[8.56, 4.39, 0.4], [0.66, 2.0, 5.01]]}}, "density": {"method": "The volume that VASP's r²SCAN+rVV10 gave after the learned potential's quench.", "known_error": "It was 4% from the measured density (root mean square) in 45 oxide glasses and dense films.", "g_per_cm3": 4.33}, "thermal_conductivity": {"method": "Calculated by the harmonic theory of Allen and Feldman, in r²SCAN+rVV10 without spin, by our plane-wave PAW DFT code. That relaxed the cell's atoms again at its volume, to 0.003 eV/Å, and found its force constants by perturbation theory, at 500 eV and Γ. They were interpolated to 4×4×4 wavevectors, with the long-ranged forces of the Born charges. A mode's diffusivity sums its couplings to the others by the heat flux, and we gave that sum's delta function a Gaussian's standard deviation of 1.2 meV, which is four spacings of the lower half of the modes. The modes have Bose–Einstein statistics, and the structure is frozen at every temperature. Anharmonicity, the long free paths of sound waves, any electrons' heat and a film's interfaces are left out.", "known_error": "It usually reads low, and it failed its check on films. For about 55 bulk oxide glasses at room temperature, it gave a median 0.8 of the measured value, and 0.65 to 1.1 for eight in ten. About a quarter of those were measured as diffusivities, which we multiplied by our own heat capacities. For 19 oxide and nitride films the median was 0.8 too, but that range was 0.5 to 1.6, and it predicted the changes between one laboratory's films no better than assuming none. In–Zn and In–Ga–Zn oxides read 0.45 to 0.75, and no oxide of Hf or Zr could be checked. Other temperatures are nearly unchecked, and the cold values can be much lower still, as Si₃N₄'s was at 100 K.", "at_300_k_w_per_m_k": 1.16, "along_x_y_and_z_at_300_k_w_per_m_k": [1.1, 1.15, 1.23], "by_temperature_w_per_m_k": {"100 K": 0.498, "150 K": 0.749, "200 K": 0.934, "250 K": 1.07, "300 K": 1.16, "400 K": 1.28, "500 K": 1.34, "600 K": 1.38}}, "dielectric_response": {"method": "Perturbation theory in r²SCAN+rVV10 by our DFT code, on a shifted 2×2×2 mesh, with the ions' part from the harmonic modes at Γ. One soft mode can dominate that part in a cell.", "known_error": "These weren't themselves checked against measurements. In 356 oxide cells both constants were a median 2% above those of a method in VASP, whose static constant erred by about 25% against measured oxides. That one was 1.6 to 1.8 times too high for five of nine films with much La or Zr, and only 0.4 to 0.6 of the four highest measured constants, those of Nb₂O₅, SrTa₂O₆, LaLuO₃ and a bismuth borate.", "electronic_dielectric_constant": 5.63, "static_dielectric_constant": 33.8, "mean_born_charges_e": {"La": 4.63, "O": -2.67, "Ti": 5.26, "Zr": 5.78}}, "run_times": ["r²SCAN+rVV10 relaxation, perturbation theory with a field and Allen–Feldman sums in our DFT code (98 atoms): 482 s on 16 vCPUs (AMD EPYC)."]}